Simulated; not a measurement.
{"formula": "ZrO2", "space_group": "Pca2_1", "property": "point defect", "of": {"defect": "Cu on Zr's site"}, "method": {"name": "HSE06 supercell at one k-point, with the atoms relaxed from where r²SCAN left them after a search in PBEsol, and corrected for its size, with r²SCAN's changes of energy in a larger supercell of 192 atoms", "program": "VASP 6.6.1, with our DFT code for the band gap and the permittivities, our DFT code for the search for higher spins, and pydefect 0.10.1 for the correction", "known_error": "Twelve levels of V to Ni in five semiconductors, none an oxide or halide, lay 0.2 eV too near the valence band on average and up to 0.75; those tests had no larger supercell and no relaxation in the hybrid. This method failed a later check on 3d metals on a host atom's site, though it would have passed without the cases in Ge. It missed 10 of 29 measured levels, and we allowed at most a fifth. With each missed one put at a band edge, it was off by 22% of the gap on average, and a guess of mid-gap by 22%. That leaves out 16 more, which it hadn't settled or hadn't been run for. Of the 14 in hosts other than Ge it missed 1, and was off by 9%, against that guess's 22%."}, "notes": ["Charges from +3 to −3 were calculated, in a supercell of 96 atoms whose images lie 10.6 Å apart. There, at one mean-value k-point, away from Γ, VASP relaxed 82 defect structures with PBEsol, and then, with r²SCAN, the best at each charge that the defect held. A relaxation stops, often at its first step in the second functional, once it is predicted to gain under 4 meV more in the first or 8 meV in the second, and that gain is counted. One that runs out of steps may have up to 50 meV left. The size correction (after Kumagai and Oba) uses a static permittivity of 22 to 28 by axis.", "Where Cu has a partly filled d or f shell, its levels are less sure, since its starting structures and spins come from semilocal functionals, and a hybrid too can misplace such a shell.", "The remaining notes are on the crystal's structure and ground state.", "The gap in r²SCAN is typically 20 to 30% too narrow, by our tests."], "caution": "Some of these results are doubtful; see the notes after them.", "values": {"host_band_gap_eV": 5.51, "stable_charges": [3, 1, -1, -2, -3], "further_charges_may_be_stable": true, "transition_levels": [{"charges": "+3/+1", "above_valence_band_eV": 0.98, "below_conduction_band_eV": 4.52}, {"charges": "+1/-1", "above_valence_band_eV": 1.29, "below_conduction_band_eV": 4.22}, {"charges": "-1/-2", "above_valence_band_eV": 1.36, "below_conduction_band_eV": 4.15}, {"charges": "-2/-3", "above_valence_band_eV": 3.83, "below_conduction_band_eV": 1.68}], "capture_of_a_carrier": {"charge_before": -3, "captures": "hole", "zero_phonon_line_eV": 3.83, "relaxation_energy_eV": 1.62, "mean_phonon_energy_meV": 50, "huang_rhys_factor": null, "classical_barrier_to_nonradiative_capture_eV": null, "emission_peak_if_radiative_eV": 2.21, "emission_width_at_300_K_eV": 0.77}}, "structure": {"cell": {"a": 5.287, "b": 5.073, "c": 5.098}, "sites": [["Zr", "4a", 0.0306, 0.2336, 0], ["O", "4a", 0.1342, 0.4323, 0.3582], ["O", "4a", 0.2294, 0.9637, 0.7512]], "relaxed_in": "r²SCAN", "starting_structure": "a calculated one from the Materials Project"}, "ground_state": {"method": "r²SCAN", "program": "our DFT code", "energy_above_hull_meV_per_atom": 17, "magnetic_order": "none"}, "notes_on_the_results": {"notes": ["VASP then relaxed the perfect cell and seven of the defect's structures in HSE06, on the same lattice. The perfect cell's atoms moved by up to 0.02 Å, which gained 0.04 eV, and the defect's structures were given the same moves beforehand. The valence-band top is the perfect cell's highest level, moved by r²SCAN's step from its k-point to the true top. The gap of 5.51 eV is HSE06's by our DFT code on r²SCAN's structure, plus the 0.01 eV by which relaxing widened it at the cell's k-point.", "With r²SCAN, VASP also relaxed the states that are stable or nearly so in a larger supercell, of 192 atoms whose images lie 14.4 Å apart, and corrected them likewise. That changed their energies by +0.06 eV at +3, +0.04 eV at +2, 0.00 eV at +1, 0.00 eV at 0, +0.01 eV at −1, +0.03 eV at −2 and +0.01 eV at −3. HSE06 wasn't run in that cell, and its energies at those charges are given the same changes.", "As the Fermi level rises through the gap, the defect's charge goes from +3 to +1, then −1, then −2, then −3. (+3/+1) lies 0.98 eV above the valence-band top and 4.52 eV below the conduction-band bottom. It takes more than one electron at once (negative U), and there the charge +2 lies 0.62 eV higher. (+1/−1) lies 1.29 eV above the valence-band top and 4.22 eV below the conduction-band bottom. It takes more than one electron at once (negative U), and there the charge 0 lies 0.27 eV higher. (−1/−2) lies 1.36 eV above the valence-band top and 4.15 eV below the conduction-band bottom. (−2/−3) lies 3.83 eV above the valence-band top and 1.68 eV below the conduction-band bottom.", "At a charge of −3, it has 3 O at 1.93 to 2.10 Å, where Zr had 7 O at 2.04 to 2.29 Å (of which 4 O are now 2.68 to 3.28 Å away), and lies 0.9 Å off the site. At a charge of −2, with one unpaired electron and 77% of the atoms' spin on one Cu, it has 5 O at 1.98 to 2.22 Å, where Zr had 7 O at 2.04 to 2.29 Å (of which 2 O are now 2.58 to 2.76 Å away), and lies 0.3 Å off the site. At a charge of −1, with two unpaired electrons and 51% of the atoms' spin on one Cu, it has 5 O at 1.94 to 2.09 Å, where Zr had 7 O at 2.04 to 2.29 Å (of which 2 O are now 2.45 to 2.82 Å away), and lies 0.3 Å off the site. At a charge of +1, with two unpaired electrons and 50% of the atoms' spin on one Cu, it has 6 O at 1.91 to 2.16 Å, where Zr had 7 O at 2.04 to 2.29 Å (of which 1 O is now 2.84 Å away), and lies 0.5 Å off the site, and one O atom has moved 0.9 Å off its site, and two O have formed a bond of 1.46 Å. At a charge of +3, it has 5 O at 1.79 to 2.23 Å, where Zr had 7 O at 2.04 to 2.29 Å (of which 2 O are now 2.82 to 2.87 Å away), and lies 1.0 Å off the site, and one O atom has moved 1.9 Å off its site, and two O have formed a bond of 1.42 Å.", "Where a closed shell's last filled and first empty orbitals lay close in energy and were at least partly localised, our DFT code relaxed it in r²SCAN both without spin and as a triplet, in the first supercell. For the charge of +3, where they lay 0.83 eV apart, the triplet lies 0.22 eV higher than the closed shell. Our DFT code then ran HSE06 on both spins, each held at its own structure in r²SCAN. In HSE06 the triplet at +3 is 0.27 eV higher than the closed shell. The spins' order may differ in the larger supercell, where they weren't compared. No state with opposed spins and no net moment was sought.", "The defect's own relaxation in HSE06 gained 0.08 eV at +3, 0.18 eV at +2, 0.03 eV at +1, 0.53 eV at 0, 0.02 eV at −1, 0.02 eV at −2 and 0.04 eV at −3.", "At a charge of −3 the defect can capture a hole from the valence-band top, which frees 3.83 eV. The atoms then move, by 5.9 amu^½ Å in mass-weighted distance, and give 1.62 eV to phonons, so the emission peaks at 2.21 eV. Of that relaxation, 0.33 eV is the correction for the cell's size, mostly for the ions' polarisation beyond it. The motion and its forces are only those within the cell. By the forces that set off that motion, the phonons' mean energy is 50 meV. That makes the band 0.67 eV wide at half its height in the cold, and 0.77 eV at 300 K. The classical barrier to capture and the Huang–Rhys factor are too sensitive to the small forces that were left on the initial structure to be given. Any error in HSE06's gap passes into these energies. Stiff modes rule the phonons' mean energy, so a Huang–Rhys factor made from it would be a lower bound. This isn't the light of a transition within Cu's own d or f shells, which wasn't calculated. In our one test, HSE06 put the emission of C in GaN 0.6 eV too low.", "No charge more positive than +3 was calculated, though it may reach one, so a level may be missing. Each charge's spin was chosen at a k-point that splits degenerate levels, and in PBEsol unless another came close there or a triplet was run as above, so a higher one may be the true one. Only the nearest neighbours are listed, so longer bonds may be left out.", "HSE06 often makes so wide a gap too narrow, by a few tenths of an eV or, in the widest, by over 2 eV, so levels may lie further from one edge or both than is given, and one just inside the true gap may be missed.", "The remaining notes are on the crystal's structure and ground state.", "The crystal lies 17 meV per atom above another structure of this formula, a measured one (COD 2300296) in space group P2_1/c."]}, "run_times": {"this_property": ["Our DFT code, r²SCAN single point (12 atoms, 72 k-points): 4 s on 4 vCPUs (AMD EPYC).", "Our DFT code, HSE06 single point with band energies (12 atoms, 36 k-points, bands at 8 k-points): 55 s on 16 vCPUs (Intel Xeon).", "Our DFT code, r²SCAN single point with band energies (12 atoms, 128 k-points, bands at 4 k-points): 6 s on 4 vCPUs (AMD EPYC).", "Our DFT code, r²SCAN DFPT Γ-point phonons, permittivity and Born charges with their ground state (12 atoms, 72 k-points, further k-points of its own for the field's response): 13 s on 16 vCPUs (AMD EPYC).", "pydefect, finite-size charge corrections, 100 runs: 2 to 4 s each on 4 vCPUs, summing to 4.0 min.", "Our DFT code, r²SCAN relaxation of a supercell's atoms, to compare its spins, 2 runs (96 atoms, 1 k-point): 3.3 min (2 steps) and 14 min (spin-polarised, 6 steps) on 4 vCPUs (Intel Xeon).", "Our DFT code, HSE06 single point of a supercell, to compare its spins, 2 runs (96 atoms, 1 k-point): 5.8 min and 7.3 min (spin-polarised) on 4 vCPUs (Intel Xeon).", "Its runs, timed or not, include those on the perfect crystal, and the semilocal search for the defect's structures."]}}